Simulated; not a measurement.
{"formula": "YCuSnTeSe2", "space_group": "Cmcm", "property": "effective masses", "method": {"name": "r²SCAN+rVV10 without spin–orbit coupling or phonons, as the bare bands' conductivity masses, averaged over each edge's carriers at 300 K", "program": "The DFT code and BoltzTraP2 26.3.1", "known_error": "In our tests against HSE06 with spin–orbit coupling, r²SCAN's mean masses were 8% off for the electrons of 12 semiconductors and 13% off for the holes of nine, which were mostly too light."}, "notes": ["A carrier's mass is the harmonic mean over directions.", "The distance to the next band is the least at one k-point, among the states within 0.1 eV of the edge.", "Spin–orbit coupling on its heavy atoms can change the masses markedly.", "Coordinates of k are in the reciprocal axes of the conventional cell.", "The remaining notes are on the crystal's structure and ground state.", "r²SCAN+rVV10 puts Cu's and Ag's filled d levels too high, so such a compound's gap is typically 0.6 to 1.1 eV too narrow, and can close."], "values": {"electron_mass_mₑ": 0.44, "electron_masses_by_direction_mₑ": {"along a": 0.35, "along b": 0.43, "along c": 0.58}, "electron_density_of_states_mass_mₑ": 1.0, "effective_density_of_conduction_states_at_300_K_per_cm3": 2.5e+19, "conduction_bottom_at": "near k = (0.37, 1, 0)", "distance_to_the_next_conduction_band_eV": 0.26, "hole_mass_mₑ": 0.48, "hole_masses_by_direction_mₑ": {"along a": 0.22, "along c": 0.91, "along b": 1.4}, "hole_density_of_states_mass_mₑ": 0.66, "effective_density_of_valence_states_at_300_K_per_cm3": 1.3e+19, "valence_top_at": "zone-boundary point k = (0, 1, 0)", "distance_to_the_next_valence_band_eV": 0.35}, "structure": {"cell": {"a": 4.068, "b": 13.52, "c": 11.079}, "sites": [["Y", "4a", 0, 0, 0], ["Cu", "4c", 0, 0.4684, 0.25], ["Sn", "4c", 0, 0.7841, 0.25], ["Te", "4c", 0, 0.0943, 0.25], ["Se", "8f", 0, 0.3626, 0.0706]], "relaxed_in": "r²SCAN+rVV10", "starting_structure": "a calculated one from the Open Quantum Materials Database"}, "ground_state": {"method": "r²SCAN+rVV10", "program": "dft", "energy_above_hull_meV_per_atom": 88, "magnetic_order": "none"}, "run_times": {"this_property": ["r²SCAN+rVV10 single point with band energies, 6 runs (12 atoms, 80 k-points): from 7 s (bands at 42 k-points) to 25 s (bands at 320 k-points) on 16 vCPUs (AMD EPYC), summing to 1.8 min.", "r²SCAN+rVV10 single point with band energies (12 atoms, 80 k-points, bands at 1 k-point): 13 s on 4 vCPUs (AMD EPYC).", "BoltzTraP2, band interpolation and Boltzmann transport (12 atoms, 6 bands, 706 irreducible k-points): 17 s on 4 vCPUs (AMD EPYC).", "Together these used 30 vCPU-minutes."]}}